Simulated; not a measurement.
{"formula": "MgZr4Zn5", "space_group": "P4/mmm", "property": "orbital make-up of the electronic states", "method": {"name": "r²SCAN, with Löwdin's projections of the states", "program": "our DFT code", "known_error": "In our tests on 61 crystals, our DFT code and VASP agreed within 0.05 eV on a centre and 1 point on a share nine times in ten, but another choice of orbitals often changes a share by 10 to 60% of itself, and typically moves a centre by 0.1 eV, or by 0.3 for an early metal's d and 0.7 for a metal's p."}, "notes": ["Our DFT code projects the states on free atoms' orbitals, made orthogonal by Löwdin's method, and our own script averages over energy, so counts and shares are approximate.", "A shell's centre is the mean energy of the middle 80% of its filled states, over all its element's atoms, and its marks are the means around their 10% and 90% points. Its count includes its share of the bonds, so a formally empty shell has one too.", "In our tests against measurement (in arXiv:1505.05245 and arXiv:2007.11150), r²SCAN put the d states of Zn and Cd 1.6 to 3.2 eV too high.", "Energies are from the Fermi level, and states are counted down to −17 eV. A shell may have gaps between its marks, so its centre is a mean and needn't be a level. Weight in a distant band can pull a mark far out, and the centre too.", "Densities of states are of both spins, and are converged to about 5%, except beside narrow peaks and in dips. Those at the Fermi level are averaged over about 0.1 eV, so beside a steep edge they take in its tail.", "The rest of the states lies in shells that aren't named, such as most elements' outer s, or in no orbital, as between the atoms. Most metals' empty p shells aren't projected on, so their neighbours' counts and shares take in part of that weight."], "structure": {"cell": {"a": 3.301, "c": 16.686}, "sites": [["Mg", "1a", 0, 0, 0], ["Zr", "2g", 0, 0, 0.1964], ["Zr", "2g", 0, 0, 0.3997], ["Zn", "1d", 0.5, 0.5, 0.5], ["Zn", "2h", 0.5, 0.5, 0.098], ["Zn", "2h", 0.5, 0.5, 0.3001]], "relaxed_in": "r²SCAN", "starting_structure": "a calculated one from the Alexandria database"}, "values": {"filled_shells": {"Zr 4d": {"electrons_per_atom": 3.6, "centre_eV": -1.81, "lower_mark_eV": -5.0, "upper_mark_eV": -0.4}, "Zn 3d": {"electrons_per_atom": 9.9, "centre_eV": -7.44, "lower_mark_eV": -7.6, "upper_mark_eV": -7.2}}, "states_at_the_fermi_level_per_eV_per_atom": 0.36, "mean_states_per_eV_per_atom_in_ranges_from_the_fermi_level": {"−1.5 to 0 eV": 0.65, "−0.3 to 0 eV": 0.48, "0 to 0.3 eV": 0.46, "0 to 1.5 eV": 0.63}, "shares_at_the_fermi_level_percent": {"Zr 4d": 71, "Zn 3d": 1, "the rest": 28}, "states_at_the_fermi_level_per_eV_per_atom_of_its_element": {"Zr 4d": 0.64, "Zn 3d": 0.008}}, "ground_state": {"method": "r²SCAN", "program": "our DFT code", "energy_above_hull_meV_per_atom": 47, "magnetic_order": "none"}, "notes_on_the_results": {"notes": ["Within 1.5 eV of the Fermi level the density of states, per eV and atom and averaged over about 0.1 eV, is highest (0.98) at −0.90 eV. It stays above half of that from −2.43 to −0.18 eV, which reaches beyond those 1.5 eV. Within 1.5 eV of the Fermi level it is lowest (0.36) at the Fermi level."]}, "run_times": {"this_property": ["Our DFT code, r²SCAN single point with density of states (10 atoms, 363 k-points, 1,600-point k-mesh for the density of states): 17 s on 16 vCPUs (AMD EPYC)."]}}